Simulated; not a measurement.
{"formula": "HgO", "space_group": "Pnma", "property": "Seebeck coefficient against doping and temperature", "of": {"carriers": "electrons"}, "method": {"name": "Boltzmann equation at a constant relaxation time, on HSE06's bands with spin–orbit coupling, as our own script fitted them to its levels and r²SCAN's", "program": "The DFT code and BoltzTraP2 26.3.1"}, "notes": ["BoltzTraP2 interpolated the bands from 425 k-points that symmetry leaves distinct, and misses further points near the edges by about 1 meV.", "Each mass is that of one parabolic band with as many electrons and the same conductivity or Seebeck coefficient.", "The values without an axis are for grains of all orientations side by side.", "While one sign of carrier conducts, the coefficient depends on how the relaxation time changes with energy, and not on its length. The second set of values has scattering in proportion to the density of states, which in doped crystals missed measurements by more, nearly always falling short, and sometimes had the wrong sign.", "The highest power factor is sought among the dopings of 10¹⁷ to 10²¹ per cm³ that give the coefficient the carriers' own sign, and leave the Fermi level within 0.5 eV of the gap.", "Doping only moves the Fermi level in the static crystal's bands, which is crude at 10²¹ per cm³. Phonon drag and polarons are left out, and whether the crystal can be so doped or so heated isn't calculated.", "The remaining notes are on the crystal's structure and ground state.", "The gap in r²SCAN+rVV10 is typically 20 to 30% too narrow, by our tests."], "caution": "Some of these results are doubtful; see the notes after them.", "structure": {"cell": {"a": 6.642, "b": 5.484, "c": 3.519}, "sites": [["Hg", "4c", 0.1146, 0.25, 0.249], ["O", "4c", 0.3636, 0.25, 0.5857]], "relaxed_in": "r²SCAN+rVV10", "starting_structure": "a measured one from the Crystallography Open Database"}, "values": {"net_doping_per_cm3": [1e+18, 1e+19, 1e+20, 1e+21], "seebeck_coefficient_microvolt_per_K": {"300 K": [-577, -379, -182, -34], "600 K": [-641, -443, -245, -66], "900 K": [-678, -480, -282, -92]}, "seebeck_coefficient_with_scattering_by_density_of_states_microvolt_per_K": {"300 K": [-569, -371, -176, -32], "600 K": [-635, -437, -239, -61], "900 K": [-672, -473, -275, -84]}, "seebeck_coefficient_by_axis_microvolt_per_K": {"a": {"300 K": [-571, -372, -176, -31], "600 K": [-633, -435, -237, -61], "900 K": [-670, -472, -273, -86]}, "b": {"300 K": [-583, -385, -188, -39], "600 K": [-652, -453, -255, -73], "900 K": [-690, -492, -294, -101]}, "c": {"300 K": [-598, -400, -200, -39], "600 K": [-660, -462, -262, -73], "900 K": [-695, -497, -298, -101]}}, "conductivity_over_relaxation_time_1e18_per_ohm_m_s": {"300 K": [0.026, 0.26, 2.7, 35], "600 K": [0.029, 0.29, 3.0, 36], "900 K": [0.031, 0.31, 3.2, 36]}, "conductivity_over_relaxation_time_by_axis_1e18_per_ohm_m_s": {"a": {"300 K": [0.055, 0.55, 5.7, 63], "600 K": [0.058, 0.58, 5.9, 63], "900 K": [0.06, 0.6, 6.0, 63]}, "b": {"300 K": [0.0095, 0.096, 1.0, 16], "600 K": [0.011, 0.11, 1.2, 16], "900 K": [0.013, 0.13, 1.3, 17]}, "c": {"300 K": [0.013, 0.14, 1.5, 27], "600 K": [0.018, 0.18, 1.9, 27], "900 K": [0.021, 0.21, 2.1, 28]}}, "fermi_level_above_the_conduction_band_bottom_eV": {"300 K": [-0.12, -0.05, 0.02, 0.26], "600 K": [-0.27, -0.15, -0.02, 0.26], "900 K": [-0.44, -0.26, -0.07, 0.26]}, "conductivity_mass_in_electron_masses": {"300 K": [1.1, 1.1, 1.0, 0.8], "600 K": [0.97, 0.97, 0.94, 0.79], "900 K": [0.91, 0.9, 0.89, 0.79]}, "seebeck_mass_in_electron_masses": {"300 K": [1.9, 1.9, 1.8, 1.1], "600 K": [1.6, 1.6, 1.5, 1.1], "900 K": [1.4, 1.4, 1.4, 1.1]}, "highest_power_factor_over_relaxation_time_1e10_W_per_m_K2_s": {"300 K": 9.3, "600 K": 22, "900 K": 36}, "doping_at_that_power_factor_per_cm3": {"300 K": 1e+20, "600 K": 3e+20, "900 K": 4e+20}, "seebeck_coefficient_at_that_power_factor_microvolt_per_K": {"300 K": -150, "600 K": -151, "900 K": -154}, "gap_of_these_bands_eV": 2.37}, "ground_state": {"method": "r²SCAN+rVV10", "program": "dft", "energy_above_hull_meV_per_atom": 0, "magnetic_order": "none"}, "notes_on_the_results": {"notes": ["The bands are r²SCAN's, corrected by a fit to HSE06's own levels at 42 k-points. Near the edges the fit misses a point that is left out of it by about 7 meV, on average.", "The bands have a gap of 2.37 eV, against a gap of 1.49 eV in r²SCAN with spin–orbit coupling.", "Within 0.3 eV of their bottom, the conduction bands have minima at Γ (one valley)."], "on_the_method": {"known_error": "In our only tests with gaps over 1 eV in r²SCAN, on three oxides and TiCoSb, whose gaps reach 2.2 eV, it fell short of all 14 measured coefficients, typically by a third."}}, "run_times": {"this_property": ["r²SCAN single point, 2 runs (8 atoms): 6 s (80 k-points) and 8 s (280 k-points) on 4 vCPUs (AMD EPYC).", "r²SCAN single point with band energies, 4 runs (8 atoms, 80 k-points): from 6 s (bands at 18 k-points) to 10 s (bands at 115 k-points) on 4 vCPUs (AMD EPYC), summing to 28 s.", "r²SCAN+SOC single point with band energies, 6 runs (8 atoms, 80 k-points): from 12 s (bands at 97 k-points) to 16 s (bands at 101 k-points) on 16 vCPUs (AMD EPYC), summing to 82 s.", "r²SCAN+SOC single point with band energies, 2 runs (8 atoms, 80 k-points): 11 s (bands at 5 k-points) and 13 s (bands at 12 k-points) on 4 vCPUs (AMD EPYC).", "Gaussian-process model of a hybrid's correction to the bands, 3 runs: 2 s each on 4 vCPUs (AMD EPYC), summing to 6 s.", "HSE06+SOC single point with band energies, 2 runs (8 atoms, 45 k-points, light settings): 69 s (bands at 18 k-points) and 71 s (bands at 12 k-points) on 16 vCPUs (AMD EPYC).", "BoltzTraP2, band interpolation and Boltzmann transport (8 atoms, 6 bands, 425 irreducible k-points): 4 s on 4 vCPUs (AMD EPYC).", "BoltzTraP2, band interpolation and search for valleys (8 atoms, 6 bands, 425 irreducible k-points): 3 s on 4 vCPUs (AMD EPYC).", "Together these used 64 vCPU-minutes."]}}